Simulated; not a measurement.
{"formula": "K3La3PuO8", "space_group": "R-3m", "property": "refractive index and optical absorption", "method": {"name": "r²SCAN by independent particles, moved to HSE06's gap, without excitons, local fields, phonons or spin–orbit coupling", "program": "dft", "known_error": "We have no test on magnets, and in our tests on 54 other crystals with direct gaps over 1.2 eV, it missed the refractive index measured below the gap by 3% on average."}, "notes": ["Spin–orbit coupling, which is left out, splits a partly filled f shell, and may change the gap and this spectrum markedly.", "The onsets share the error of HSE06's gap. We have no test on such magnets, and in our tests on four magnetic dioxides of actinides HSE06 missed the measured gap by 0.3 eV on average.", "Coordinates of k are in the reciprocal axes of the conventional cell.", "The remaining notes are on the crystal's structure and ground state.", "A partly filled 5f shell has several states in r²SCAN, and a calculation can end in one that is up to 0.1 eV per atom above the lowest, with another gap and another ranking of the magnetic orders.", "r²SCAN puts the filled 5f levels of plutonium too high and the empty ones too low, so the real gap may be much wider than r²SCAN's, as it was by 1.5 to 2 eV in our tests of three dioxides.", "r²SCAN can choose the wrong magnetic order, or give one to a crystal that really has none."], "caution": "Some of these results are doubtful; see the notes after them.", "values": {"refractive_index_at_long_wavelengths": 1.79, "electronic_permittivity": 3.19, "refractive_index_at_589_nm": 1.82, "refractive_index_at_589_nm_by_polarisation": {"across c": 1.86, "along c": 1.72}, "birefringence_at_long_wavelengths": 0.133, "birefringence_at_589_nm": 0.146, "abbe_number": 38, "onset_of_direct_absorption_at_1_per_μm_eV": 3.41, "onset_above_band_gap_eV": 0.26, "onset_of_direct_absorption_at_10_per_μm_eV": 5.45, "direct_absorption_at_589_nm_per_μm": 0, "efficiency_of_an_ideal_solar_cell_0.5_μm_thick_by_direct_absorption_percent": 1.0}, "structure": {"cell": {"a": 7.342, "c": 18.725}, "sites": [["K", "9d", 0.5, 0, 0.5], ["La", "9e", 0.5, 0, 0], ["Pu", "3a", 0, 0, 0], ["O", "6c", 0, 0, 0.27], ["O", "18h", 0.1542, 0.8458, 0.0593]], "relaxed_in": "r²SCAN", "starting_structure": "a calculated one from the Alexandria database"}, "ground_state": {"method": "r²SCAN", "program": "dft", "energy_above_hull_meV_per_atom": 39, "magnetic_order": "ferromagnetic", "kind_of_order_is_decided_in_this_method": false}, "notes_on_the_results": {"notes": ["Every transition is moved up by 2.00 eV, which makes the least direct gap 3.36 eV, as in HSE06. The band gap in HSE06 is 3.15 eV, and without phonons nothing is absorbed between the two.", "The transition across r²SCAN's least direct gap, at the zone-boundary point k = (0, 0.5, 1), is forbidden or nearly so: its Kane energy 2|p|²/m is under 0.01 eV. No transition at that point up to 3.0 eV higher has a mean Kane energy of 1 eV.", "Some polarisation reaches 1 per μm at 3.38 eV, but from 4.22 to 4.66 eV none does, and only at 5.28 eV do they all. By axis, it is first reached at 3.39 eV across c and 5.26 eV along c. In between, the strongest absorption falls back to 0.02 per μm, at 3.76 eV.", "Up to 10 eV, the mean ε₂, smoothed by 0.1 eV, has a peak of 3.7 at 8.9 eV.", "Sunlight (AM1.5G) offers 1.2 mA/cm² above the band gap of 3.15 eV, of which a film 500 nm thick on a mirror, with no reflection at its front, absorbs 0.4 by direct transitions. With only the radiative loss of a perfect absorber with that gap, a film's efficiency would be 1.0%. That is as uncertain as the absorption near the edge.", "The shift exceeds the gap that it corrects, so the strength of the absorption near the edge is uncertain. Where that absorption is strong, the index is uncertain too, even at long wavelengths. In a magnet one shift for all transitions is crude, and those within an ion's own shell, which colour many such crystals, are missing. Its magnetic order, with its orbitals, has less symmetry than the given structure, and so adds to any difference between polarisations. Domains, or warmth, would average that part out. With Pu, spin–orbit coupling could lower the edge by anything from almost nothing to about 1.2 eV, and no value from this spectrum is corrected for that. If p, d or f levels of Pu form a band edge, spin–orbit coupling mixes them, which can brighten a weak or forbidden transition, though not one that parity forbids, and can shrink the spread between polarisations. r²SCAN misplaces the f levels of La and Pu, so the transitions from or to them are unreliable.", "The order of its spins splits polarisations that the given structure makes alike, so the spread of the onsets is unsure, and the birefringence may owe something to that order.", "A weaker band lies below the main absorption, and the onset at 1 per μm may be either's.", "The remaining notes are on the crystal's structure and ground state.", "The ground state's moments on plutonium are the spins alone, without the orbital moments that spin–orbit coupling brings. The real moments on plutonium, and their order, may be quite different, or they may vanish.", "The magnetic order is undecided, since the lowest states are too close to rank with confidence.", "The gap depends on the order: in r²SCAN and on the same k-points, another state, with opposed spins and no net moment, has a gap that is 0.08 eV wider.", "A distortion to a lower symmetry shifts atoms by up to 0.01 Å, which is averaged out in the structure that is given."]}, "run_times": {"this_property": ["HSE06 single point with band energies, 2 runs (15 atoms, 3×3×3 k-mesh, bands at 7 k-points, spin-polarised): 7.5 to 7.7 min each on 16 vCPUs (Intel Xeon).", "PBEsol+U single point, 2 runs (15 atoms, 2×2×2 k-mesh, spin-polarised): 14 to 32 s each on 4 vCPUs (Intel Xeon).", "PBEsol+U search for the lowest filling of the orbitals (15 atoms, 2×2×2 k-mesh, spin-polarised, light settings): 51 s on 4 vCPUs (Intel Xeon).", "r²SCAN single point with independent-particle optics, 2 runs (15 atoms, 5×5×5 k-mesh, spin-polarised): 63 s (1 k-point for the optics, 70 empty bands) and 12 min (105 empty bands, k·p interpolation between the k-points) on 16 vCPUs (Intel Xeon).", "Together these used 7.7 vCPU-hours."]}}